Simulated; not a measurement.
{"formula": "AlHI", "space_group": "P-1", "property": "spin–orbit splittings at the band edges", "method": {"name": "r²SCAN with spin–orbit coupling", "program": "dft", "known_error": "In our tests on 11 semiconductors with no atom heavier than tellurium, r²SCAN's split-off energies were typically 5% under the measured ones (in Carrier and Wei, arXiv:cond-mat/0403409), while its gaps are usually too narrow, and its spin splittings have had only one test against measurement (Sakano et al., arXiv:1205.3005)."}, "notes": ["The bands, and so the gap, were made self-consistent with spin–orbit coupling, with no atom moved.", "The crystal has an inversion, which with time reversal keeps every level twofold, so no band's spins are split.", "Coordinates of k are in the reciprocal axes of the conventional cell.", "The remaining notes are on the crystal's structure and ground state.", "The gap in r²SCAN+rVV10 is typically 20 to 30% too narrow, by our tests."], "values": {"r²SCAN_gap_without_the_coupling_eV": 2.53, "r²SCAN_gap_with_the_coupling_eV": 2.5, "valence_top_at": "zone-boundary point k = (0, 0.5, −0.5)", "conduction_bottom_at": "zone-boundary point k = (0, 0, 0.5)", "valence_spin_splitting_meV": 0, "valence_spin_splitting_coefficient_α_eV_Å": 0, "conduction_spin_splitting_meV": 0, "conduction_spin_splitting_coefficient_α_eV_Å": 0}, "structure": {"cell": {"a": 4.469, "b": 5.699, "c": 6.522, "alpha": 103.58, "beta": 95.81, "gamma": 110.01}, "sites": [["Al", "2i", 0.1913, 0.3773, 0.007], ["H", "2i", 0.4433, 0.3437, 0.8401], ["I", "2i", 0.2789, 0.1344, 0.2862]], "relaxed_in": "r²SCAN+rVV10", "starting_structure": "a calculated one from the Alexandria database"}, "ground_state": {"method": "r²SCAN+rVV10", "program": "dft", "energy_above_hull_meV_per_atom": 71, "magnetic_order": "none"}, "notes_on_the_results": {"notes": ["Without the coupling, neither edge is a threefold level that lies clear of the other bands, so no split-off energy is given."]}, "run_times": {"this_property": ["r²SCAN single point, 2 runs (6 atoms): 5 s (60 k-points) and 25 s (315 k-points) on 4 vCPUs (Intel Xeon).", "r²SCAN single point with band energies (6 atoms, 60 k-points, bands at 240 k-points): 5 s on 16 vCPUs (Intel Xeon).", "r²SCAN single point with band energies, 2 runs (6 atoms, 60 k-points): 11 s (bands at 59 k-points) and 11 s (bands at 15 k-points) on 4 vCPUs (Intel Xeon).", "r²SCAN+SOC single point with band energies (6 atoms, 60 k-points, with a search for the band edges over many further k-points): 9 s on 16 vCPUs (Intel Xeon).", "Together these used 7.2 vCPU-minutes."]}}